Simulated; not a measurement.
{"material": "amorphous SiO₂/largely crystalline HfO₂ with an oxide layer of 75% V and 25% La", "family": "dipole layers between amorphous silica and largely crystalline hafnia", "design": {"dopant": "La", "codopant": "V", "share": 75}, "added_cations_1e14_per_cm2": {"La": 1.81, "V": 5.44}, "method": "Learned potentials made this structure. NEP89 quenched the two films, and PET-MAD relaxed them, and then, with every mass set to 25 u, melted the middle of the stack at 5000 K, held it at 3200 K for 4.5 ps, cooled it to 1400 K in 9 ps and then to 100 K, and relaxed it. r²SCAN at 500 eV (PAW, Γ point, dipole correction) then relaxed it for up to 12 steps, towards 0.12 eV/Å. Atoms tagged 0 stayed where the potentials put them, and those tagged 2 moved as one body. The undoped stacks' and crystalline oxides' values were calculated beforehand in the DFT code, with the same PAW files. A threshold shift is the vacuum step of a blank, which is the same stack with a layer of HfO₂, less this stack's.", "check_against_measurements": "This method missed its check: for six elements, differences between mean shifts were 0.32 V off, where 0.25 was allowed and predicting no change gives 0.44. That supports a large change's direction, and not its size. The other quantities are unchecked. No measured shift was compared for V.", "limits": "There is no silicon channel, gate metal or fixed charge, and the layer was put at the interface by hand. The potentials have no explicit long-range electrostatics. PET-MAD's energies favour large dipoles more than r²SCAN's do, so it probably exaggerates differences between layers. The slab's free faces can set its gap. The melt's height is fixed by an assumed volume for each oxide, which the added thickness mostly repeats.", "note": "This is one small glass. Its step scatters from glass to glass by 0.6 to 1.2 V, depending on the layer, so only the mean of many is a prediction. A state's shares are as the DFT code divides it among the atoms, and another division would give other shares.", "zero_of_the_shifts": "The blank only adds HfO₂ to HfO₂, which should shift nothing, yet its vacuum step lies 0.26 ± 0.05 V from that of the stack with no layer, for an unknown cause. So the zero of these shifts is unsure by about that much, and those from the blank were mostly more negative than the measured ones.", "threshold_shift_of_all_cells_V": {"mean": -0.343, "standard_error": 0.073, "cells": 127, "mean_from_the_stack_with_no_layer": -0.077}, "r2SCAN": {"vacuum_step_hafnia_less_silica_eV": -2.554, "slab_gap_eV": 1.299, "highest_filled_state_shares": {"O": 0.95, "Si": 0.04, "Hf": 0.0, "V": 0.01, "La": 0.01}, "lowest_empty_state_shares": {"O": 0.24, "Si": 0.0, "Hf": 0.02, "V": 0.74, "La": 0.0}, "threshold_shift_V": 0.725, "largest_force_left_eV_per_angstrom": 0.917, "dopants": {"La": {"effective_coordination_number": 3.51, "oxygen_bond_angstrom": 2.31, "share_of_its_oxygens_on_Si": 0.5, "share_of_its_oxygens_on_Hf": 0.4}, "V": {"effective_coordination_number": 3.94, "oxygen_bond_angstrom": 1.732, "share_of_its_oxygens_on_Si": 0.09, "share_of_its_oxygens_on_Hf": 0.65}}, "Si_O_Si_bridges": 45, "oxygens_on_one_Si": 7, "O_O_bonds": 0}, "structure_from_the_learned_potentials": {"cell_angstrom": [10.5, 10.5, 30.0], "elements": "O O Si O O Si O O O O Si Si O Si O O Si Si Si O Si O O O Si Si O O O O Si Si O O O O Si O O O O O Si O Si Si O Si O O O O Si O O O O O O O O Si O Si Si Si O O Si O O O O O Hf O O O O O O Hf Hf Hf Hf O Hf Hf O O O O O O O Hf O Hf O O O O O O Hf O Hf Hf O O Hf O Hf O O O O O Hf Hf Hf O O Hf O O O Hf O O O Hf Hf O O Hf O O O O Hf Hf O O O V V O La O O O O V V O La V O O O O O O O O O V O O", "tags": "10011100110111100111001010010100011010000001010000110001011001111111010121122121211112211111222221211221122211222122111111112222111221221211222211111111111111111111111111", "positions_angstrom": [[10.29, 5.059, 11.463], [4.109, 6.675, 7.482], [1.584, 4.051, 8.005], [9.513, 9.823, 11.975], [7.477, 5.82, 10.956], [1.088, 4.185, 11.05], [2.352, 7.379, 5.729], [8.678, 5.124, 7.622], [2.976, 1.624, 10.089], [8.791, 3.377, 9.698], [1.629, 8.667, 6.449], [8.792, 5.618, 11.976], [0.797, 8.278, 10.655], [1.524, 9.195, 9.542], [6.874, 9.864, 12.342], [1.655, 8.47, 8.075], [7.398, 9.168, 8.538], [4.25, 7.793, 13.77], [8.106, 10.323, 11.402], [7.043, 4.577, 15.629], [3.836, 0.393, 6.307], [2.869, 3.189, 7.537], [0.707, 5.631, 17.597], [0.127, 3.354, 7.841], [3.758, 5.132, 12.468], [7.943, 5.652, 6.258], [7.91, 9.407, 5.438], [0.838, 0.2, 9.666], [6.96, 10.434, 7.618], [3.412, 6.55, 13.203], [5.672, 6.67, 7.902], [6.789, 10.482, 5.997], [5.194, 10.15, 5.757], [3.104, 9.47, 9.812], [4.51, 8.876, 12.596], [5.534, 3.272, 6.663], [10.373, 8.395, 12.022], [0.074, 8.82, 5.961], [6.182, 8.06, 8.597], [6.534, 6.389, 6.57], [7.602, 4.289, 5.386], [2.514, 9.981, 6.055], [3.943, 3.288, 6.308], [5.147, 0.186, 10.545], [9.007, 8.393, 6.164], [5.294, 10.241, 12.139], [3.984, 0.674, 7.912], [2.973, 6.073, 6.476], [8.116, 2.613, 7.289], [3.692, 1.853, 5.553], [0.696, 2.594, 11.052], [1.659, 4.488, 9.566], [9.042, 3.619, 8.137], [3.614, 4.779, 5.654], [7.008, 1.477, 5.353], [4.746, 5.486, 11.203], [8.846, 6.849, 5.611], [2.337, 4.495, 12.043], [8.309, 3.886, 12.334], [8.65, 8.45, 7.762], [5.913, 5.393, 8.87], [3.861, 0.379, 9.535], [8.008, 1.457, 11.407], [7.934, 3.014, 11.007], [1.535, 1.235, 10.778], [6.116, 5.072, 10.451], [0.724, 8.508, 13.382], [6.37, 3.452, 10.698], [7.038, 2.917, 6.123], [7.895, 9.704, 9.938], [1.665, 5.462, 7.227], [4.929, 0.945, 13.145], [0.461, 5.952, 24.641], [9.347, 2.539, 21.0], [2.801, 3.682, 20.434], [8.101, 7.694, 22.632], [5.381, 0.698, 22.827], [6.363, 3.777, 18.406], [8.146, 2.442, 24.587], [9.164, 7.46, 18.882], [0.456, 2.452, 24.646], [3.279, 8.744, 17.043], [2.947, 7.985, 20.442], [10.334, 5.686, 19.446], [5.146, 5.967, 19.159], [0.454, 9.455, 24.647], [6.854, 4.193, 24.214], [7.98, 7.806, 20.522], [5.397, 8.966, 16.89], [7.757, 1.678, 15.904], [5.661, 7.069, 14.344], [6.617, 5.639, 20.444], [8.102, 4.191, 22.629], [8.146, 9.438, 24.592], [5.381, 4.198, 22.824], [1.603, 7.704, 24.218], [0.131, 0.7, 22.83], [8.634, 0.761, 20.343], [2.851, 7.709, 22.631], [1.059, 7.423, 19.909], [4.19, 9.528, 20.969], [8.101, 0.69, 22.634], [5.381, 7.701, 22.826], [6.906, 2.105, 20.549], [1.513, 1.045, 17.973], [0.129, 7.703, 22.831], [4.266, 2.449, 23.113], [6.852, 7.694, 24.217], [6.98, 10.003, 20.328], [5.814, 6.404, 17.188], [1.601, 0.703, 24.221], [8.151, 5.938, 24.587], [9.517, 2.447, 23.115], [9.354, 9.296, 20.909], [5.705, 2.446, 24.641], [2.897, 9.454, 24.592], [0.969, 2.456, 14.378], [3.898, 4.275, 18.769], [7.763, 3.926, 20.554], [0.189, 8.786, 18.684], [8.028, 3.483, 17.086], [2.17, 9.49, 18.832], [4.923, 1.33, 18.591], [5.35, 0.713, 20.494], [2.852, 4.201, 22.628], [2.902, 5.953, 24.582], [2.899, 2.456, 24.59], [9.519, 5.947, 23.115], [10.354, 0.594, 16.473], [4.884, 2.842, 16.355], [3.922, 7.595, 18.759], [9.515, 9.45, 23.118], [6.85, 0.693, 24.218], [10.338, 0.236, 19.037], [5.708, 5.947, 24.638], [4.269, 5.95, 23.109], [9.111, 6.004, 21.026], [0.131, 4.198, 22.83], [3.874, 6.09, 20.824], [1.004, 8.192, 16.801], [1.606, 4.2, 24.216], [4.264, 9.45, 23.117], [5.704, 9.446, 24.645], [2.852, 0.707, 22.635], [8.136, 9.595, 17.296], [7.079, 6.206, 14.901], [0.845, 3.522, 15.58], [3.445, 8.582, 14.958], [6.1, 2.685, 13.876], [1.813, 0.482, 12.158], [2.696, 0.122, 16.622], [9.285, 7.212, 11.99], [1.236, 5.237, 15.061], [6.618, 7.903, 17.307], [4.889, 2.93, 17.964], [3.023, 6.561, 16.619], [1.663, 10.358, 14.203], [1.416, 6.446, 16.328], [6.53, 7.797, 19.06], [7.832, 7.324, 15.991], [2.173, 2.092, 19.473], [4.314, 2.428, 21.065], [1.66, 2.829, 16.917], [9.694, 3.67, 16.103], [1.119, 4.619, 20.343], [8.091, 5.941, 13.616], [8.825, 4.387, 18.811], [8.7, 0.632, 16.944], [8.397, 1.71, 18.326], [4.601, 4.164, 13.447]]}, "structure_after_r2SCAN": {"cell_angstrom": [10.5, 10.5, 30.0], "elements": "O O Si O O Si O O O O Si Si O Si O O Si Si Si O Si O O O Si Si O O O O Si Si O O O O Si O O O O O Si O Si Si O Si O O O O Si O O O O O O O O Si O Si Si Si O O Si O O O O O Hf O O O O O O Hf Hf Hf Hf O Hf Hf O O O O O O O Hf O Hf O O O O O O Hf O Hf Hf O O Hf O Hf O O O O O Hf Hf Hf O O Hf O O O Hf O O O Hf Hf O O Hf O O O O Hf Hf O O O V V O La O O O O V V O La V O O O O O O O O O V O O", "tags": "10011100110111100111001010010100011010000001010000110001011001111111010121122121211112211111222221211221122211222122111111112222111221221211222211111111111111111111111111", "positions_angstrom": [[10.287, 5.016, 11.468], [4.109, 6.675, 7.482], [1.584, 4.051, 8.005], [9.589, 9.778, 12.025], [7.485, 5.768, 10.893], [1.081, 4.158, 11.024], [2.352, 7.379, 5.729], [8.678, 5.124, 7.622], [3.022, 1.61, 10.105], [8.8, 3.392, 9.694], [1.629, 8.667, 6.449], [8.777, 5.584, 11.92], [0.874, 8.262, 10.69], [1.566, 9.176, 9.542], [6.944, 9.86, 12.305], [1.655, 8.47, 8.075], [7.398, 9.168, 8.538], [4.208, 7.893, 13.494], [8.196, 10.287, 11.387], [6.976, 4.62, 15.398], [3.836, 0.393, 6.307], [2.869, 3.189, 7.537], [0.726, 5.841, 16.988], [0.127, 3.354, 7.841], [3.707, 5.182, 12.414], [7.943, 5.652, 6.258], [7.91, 9.407, 5.438], [0.865, 0.174, 9.639], [6.96, 10.434, 7.618], [3.313, 6.675, 12.964], [5.672, 6.67, 7.902], [6.789, 10.482, 5.997], [5.194, 10.15, 5.757], [3.141, 9.474, 9.818], [4.569, 8.917, 12.318], [5.534, 3.272, 6.663], [10.406, 8.306, 12.02], [0.074, 8.82, 5.961], [6.182, 8.06, 8.597], [6.534, 6.389, 6.57], [7.602, 4.289, 5.386], [2.514, 9.981, 6.055], [3.943, 3.288, 6.308], [5.259, 0.21, 10.412], [9.007, 8.393, 6.164], [5.389, 10.283, 12.003], [3.984, 0.674, 7.912], [2.973, 6.073, 6.476], [8.116, 2.613, 7.289], [3.692, 1.853, 5.553], [0.7, 2.567, 10.983], [1.659, 4.497, 9.559], [9.042, 3.619, 8.137], [3.614, 4.779, 5.654], [7.008, 1.477, 5.353], [4.75, 5.432, 11.176], [8.846, 6.849, 5.611], [2.331, 4.45, 12.013], [8.313, 3.848, 12.316], [8.65, 8.45, 7.762], [5.913, 5.393, 8.87], [3.903, 0.376, 9.51], [8.111, 1.422, 11.365], [7.965, 2.976, 10.985], [1.559, 1.223, 10.724], [6.114, 5.03, 10.425], [0.692, 8.316, 13.443], [6.381, 3.405, 10.717], [7.038, 2.917, 6.123], [7.983, 9.662, 9.93], [1.665, 5.462, 7.227], [5.017, 0.998, 12.977], [0.828, 6.035, 24.169], [9.683, 2.659, 20.534], [3.311, 4.076, 20.007], [8.469, 7.776, 22.161], [5.748, 0.781, 22.356], [6.488, 3.916, 18.186], [8.513, 2.524, 24.115], [9.51, 7.568, 18.474], [0.823, 2.535, 24.174], [3.368, 8.784, 16.706], [3.323, 8.011, 19.974], [10.688, 5.7, 18.94], [5.586, 6.021, 18.572], [0.821, 9.538, 24.176], [7.221, 4.276, 23.742], [8.269, 7.788, 20.023], [5.471, 9.111, 16.472], [7.702, 1.833, 15.543], [5.575, 7.153, 14.114], [7.052, 5.907, 20.001], [8.469, 4.274, 22.157], [8.513, 9.521, 24.121], [5.748, 4.281, 22.352], [1.971, 7.786, 23.747], [0.498, 0.783, 22.358], [8.993, 0.876, 19.903], [3.219, 7.792, 22.16], [1.429, 7.333, 19.558], [4.604, 9.556, 20.521], [8.469, 0.773, 22.162], [5.748, 7.784, 22.354], [7.259, 2.183, 20.182], [1.771, 1.421, 17.548], [0.496, 7.786, 22.36], [4.633, 2.532, 22.642], [7.219, 7.776, 23.745], [7.393, 10.066, 19.939], [6.198, 6.55, 16.724], [1.969, 0.786, 23.75], [8.518, 6.02, 24.116], [9.884, 2.53, 22.644], [9.808, 9.376, 20.404], [6.072, 2.529, 24.169], [3.264, 9.537, 24.12], [0.802, 2.649, 13.926], [4.177, 4.594, 18.26], [8.062, 4.041, 20.1], [0.539, 8.936, 18.582], [8.03, 3.603, 16.736], [2.532, 9.46, 18.662], [5.511, 1.278, 18.168], [5.754, 0.756, 20.071], [3.22, 4.284, 22.156], [3.269, 6.036, 24.111], [3.266, 2.539, 24.118], [9.886, 6.03, 22.643], [10.268, 0.698, 15.963], [4.898, 2.839, 16.159], [4.176, 7.521, 18.262], [9.882, 9.533, 22.647], [7.218, 0.776, 23.747], [10.782, 0.492, 18.658], [6.076, 6.03, 24.166], [4.636, 6.033, 22.638], [9.515, 6.022, 20.562], [0.498, 4.281, 22.358], [4.208, 6.001, 20.398], [1.191, 8.414, 16.55], [1.974, 4.283, 23.745], [4.632, 9.533, 22.645], [6.071, 9.529, 24.173], [3.219, 0.79, 22.163], [8.118, 9.698, 16.911], [6.975, 6.336, 14.752], [0.705, 3.766, 15.071], [3.432, 8.765, 14.642], [6.06, 2.835, 13.653], [1.805, 0.45, 12.102], [2.723, 0.23, 16.349], [9.284, 7.175, 11.911], [1.146, 5.446, 14.515], [6.845, 8.269, 16.875], [4.918, 2.872, 17.75], [3.039, 6.683, 16.06], [1.427, 10.366, 14.097], [1.433, 6.697, 15.728], [6.78, 8.011, 18.606], [7.914, 7.63, 15.478], [3.184, 2.43, 18.508], [4.619, 2.542, 20.566], [1.476, 3.035, 16.453], [9.579, 3.929, 15.581], [1.41, 4.355, 19.628], [7.967, 5.96, 13.468], [9.068, 4.466, 18.363], [8.681, 0.757, 16.479], [8.621, 1.755, 17.911], [4.49, 4.318, 13.516]]}, "run_times": ["melt and quench of 2 cells with the learned potential PET-MAD, 64 runs (170 atoms): 3,049 to 9,246 s each on 4 vCPUs (AMD EPYC).", "r²SCAN relaxation, 128 runs (170 atoms): 120 to 1,245 s each on 16 vCPUs (AMD EPYC, Intel Xeon).", "HSE06 single point, 4 runs (170 atoms): 857 to 1,393 s each on 16 vCPUs (AMD EPYC, Intel Xeon)."]}